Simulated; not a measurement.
{"formula": "Tm2CuB4O10", "space_group": "P2_1/c", "property": "infrared spectrum", "method": {"name": "r²SCAN, from the harmonic vibrations at Γ and the Born charges, with those charges from Berry phases, and with the electronic permittivity in HSE06", "program": "our DFT code", "known_error": "In our tests of r²SCAN on 200 measured infrared and Raman lines of 41 crystals, half of the frequencies were within 1.6% and nine in ten within 7%, soft ones worst, but no intensity was compared with a measurement; none of those tests used our PAW files with 4f in the core or was on a magnet."}, "notes": ["In our tests HSE06's electronic permittivity was 5% below the measured one in MnO, and 7 to 25% below PBEsol+U's in four oxides.", "By symmetry, the optical modes are 24Ag + 24Bg, seen in Raman spectra alone; and 26Au + 25Bu, seen in infrared spectra alone.", "Only a few kinds of bond are examined in naming a mode's motion, so it may also stretch others.", "The lines are at their harmonic, transverse frequencies. Stability away from Γ wasn't calculated. Intensities are areas, averaged over directions and for a mole of the formula as it's written. A relative one has the largest as 100, and is null where symmetry forbids the line. Brackets give the direction of the field that is absorbed. Only the main shares of the kinetic energy are given.", "The remaining notes are on the crystal's structure and ground state.", "Tm is calculated as trivalent, with its 4f electrons held in the core, so their moment and levels are left out. Its PAW file is pslibrary's, regenerated with an added f projector that was set by agreement with VASP.", "Tm's empty 4f level may really lie below the conduction band, and narrow the gap.", "r²SCAN can choose the wrong magnetic order, or give one to a crystal that really has none."], "caution": "Some of these results are doubtful; see the notes after them.", "structure": {"cell": {"a": 4.524, "b": 7.174, "c": 9.255, "beta": 90.26}, "sites": [["Tm", "4e", 0.0021, 0.1031, 0.6652], ["Cu", "2a", 0, 0, 0], ["B", "4e", 0.463, 0.7306, 0.0799], ["B", "4e", 0.4695, 0.0977, 0.163], ["O", "4e", 0.214, 0.5899, 0.3338], ["O", "4e", 0.2306, 0.6089, 0.0406], ["O", "4e", 0.3215, 0.5894, 0.6384], ["O", "4e", 0.3373, 0.1641, 0.3014], ["O", "4e", 0.3539, 0.222, 0.048]], "relaxed_in": "r²SCAN", "starting_structure": "a measured one from the Crystallography Open Database"}, "values": {"infrared_active_lines": 51, "strongest_line_cm-1": 1124, "its_intensity_km_per_mol": 3659, "total_intensity_km_per_mol": 15336, "highest_polar_longitudinal_frequency_cm-1": 1303, "lines": [{"frequency_cm-1": 88, "symmetry": "Au (∥ b)", "relative_intensity": 0, "raman_active": false, "kinetic_energy": "Tm 81%"}, {"frequency_cm-1": 98, "symmetry": "Ag", "relative_intensity": null, "raman_active": true, "kinetic_energy": "Tm 95%"}, {"frequency_cm-1": 107, "symmetry": "Bg", "relative_intensity": null, "raman_active": true, "kinetic_energy": "Tm 97%"}, {"frequency_cm-1": 110, "symmetry": "Bu (⊥ b)", "relative_intensity": 0, "raman_active": false, "kinetic_energy": "Tm 53%, Cu 35%"}, {"frequency_cm-1": 112, "symmetry": "Au (∥ b)", "relative_intensity": 0, "raman_active": false, "kinetic_energy": "Tm 79%, Cu 15%"}, {"frequency_cm-1": 118, "symmetry": "Ag", "relative_intensity": null, "raman_active": true, "kinetic_energy": "Tm 94%"}, {"frequency_cm-1": 151, "symmetry": "Bu (⊥ b)", "relative_intensity": 0, "raman_active": false, "kinetic_energy": "Cu 67%, Tm 26%"}, {"frequency_cm-1": 155, "symmetry": "Bg", "relative_intensity": null, "raman_active": true, "kinetic_energy": "Tm 94%"}, {"frequency_cm-1": 155, "symmetry": "Au (∥ b)", "relative_intensity": 0, "raman_active": false, "kinetic_energy": "Cu 68%, Tm 18%"}, {"frequency_cm-1": 159, "symmetry": "Ag", "relative_intensity": null, "raman_active": true, "kinetic_energy": "Tm 77%, O 20%"}, {"frequency_cm-1": 169, "symmetry": "Bu (⊥ b)", "relative_intensity": 3, "raman_active": false, "kinetic_energy": "Cu 44%, Tm 36%, O 18%"}, {"frequency_cm-1": 177, "symmetry": "Bg", "relative_intensity": null, "raman_active": true, "kinetic_energy": "Tm 89%"}, {"frequency_cm-1": 186, "symmetry": "Au (∥ b)", "relative_intensity": 0, "raman_active": false, "kinetic_energy": "Cu 56%, Tm 22%, O 17%"}, {"frequency_cm-1": 200, "symmetry": "Ag", "relative_intensity": null, "raman_active": true, "kinetic_energy": "O 73%, Tm 22%"}, {"frequency_cm-1": 205, "symmetry": "Au (∥ b)", "relative_intensity": 5, "raman_active": false, "kinetic_energy": "Cu 48%, O 30%, Tm 18%"}, {"frequency_cm-1": 207, "symmetry": "Bg", "relative_intensity": null, "raman_active": true, "kinetic_energy": "O 89%"}, {"frequency_cm-1": 211, "symmetry": "Bu (⊥ b)", "relative_intensity": 5, "raman_active": false, "kinetic_energy": "Tm 48%, O 24%, Cu 24%"}, {"frequency_cm-1": 223, "symmetry": "Au (∥ b)", "relative_intensity": 8, "raman_active": false, "kinetic_energy": "O 44%, Cu 32%, Tm 16%"}, {"frequency_cm-1": 238, "symmetry": "Bu (⊥ b)", "relative_intensity": 5, "raman_active": false, "kinetic_energy": "O 71%, Cu 15%"}, {"frequency_cm-1": 244, "symmetry": "Ag", "relative_intensity": null, "raman_active": true, "kinetic_energy": "O 80%, B 17%"}, {"frequency_cm-1": 249, "symmetry": "Bg", "relative_intensity": null, "raman_active": true, "kinetic_energy": "O 90%"}, {"frequency_cm-1": 265, "symmetry": "Bu (⊥ b)", "relative_intensity": 2, "raman_active": false, "kinetic_energy": "O 79%"}, {"frequency_cm-1": 278, "symmetry": "Au (∥ b)", "relative_intensity": 0, "raman_active": false, "kinetic_energy": "O 81%"}, {"frequency_cm-1": 286, "symmetry": "Bu (⊥ b)", "relative_intensity": 12, "raman_active": false, "kinetic_energy": "O 56%, Cu 29%"}, {"frequency_cm-1": 298, "symmetry": "Bg", "relative_intensity": null, "raman_active": true, "kinetic_energy": "O 86%"}, {"frequency_cm-1": 314, "symmetry": "Ag", "relative_intensity": null, "raman_active": true, "kinetic_energy": "O 86%"}, {"frequency_cm-1": 322, "symmetry": "Au (∥ b)", "relative_intensity": 0, "raman_active": false, "kinetic_energy": "O 84%"}, {"frequency_cm-1": 326, "symmetry": "Bu (⊥ b)", "relative_intensity": 10, "raman_active": false, "kinetic_energy": "O 52%, Cu 42%"}, {"frequency_cm-1": 334, "symmetry": "Ag", "relative_intensity": null, "raman_active": true, "kinetic_energy": "O 93%"}, {"frequency_cm-1": 355, "symmetry": "Ag", "relative_intensity": null, "raman_active": true, "kinetic_energy": "O 77%, B 23%"}, {"frequency_cm-1": 363, "symmetry": "Bg", "relative_intensity": null, "raman_active": true, "kinetic_energy": "O 87%"}, {"frequency_cm-1": 369, "symmetry": "Au (∥ b)", "relative_intensity": 0, "raman_active": false, "kinetic_energy": "O 86%"}, {"frequency_cm-1": 373, "symmetry": "Bu (⊥ b)", "relative_intensity": 3, "raman_active": false, "kinetic_energy": "O 88%"}, {"frequency_cm-1": 399, "symmetry": "Bg", "relative_intensity": null, "raman_active": true, "kinetic_energy": "O 81%, B 19%"}, {"frequency_cm-1": 408, "symmetry": "Ag", "relative_intensity": null, "raman_active": true, "kinetic_energy": "O 89%"}, {"frequency_cm-1": 409, "symmetry": "Au (∥ b)", "relative_intensity": 0, "raman_active": false, "kinetic_energy": "O 84%"}, {"frequency_cm-1": 417, "symmetry": "Au (∥ b)", "relative_intensity": 1, "raman_active": false, "kinetic_energy": "O 76%"}, {"frequency_cm-1": 423, "symmetry": "Bu (⊥ b)", "relative_intensity": 1, "raman_active": false, "kinetic_energy": "O 95%"}, {"frequency_cm-1": 425, "symmetry": "Bg", "relative_intensity": null, "raman_active": true, "kinetic_energy": "O 88%"}, {"frequency_cm-1": 425, "symmetry": "Ag", "relative_intensity": null, "raman_active": true, "kinetic_energy": "O 93%"}, {"frequency_cm-1": 467, "symmetry": "Au (∥ b)", "relative_intensity": 0, "raman_active": false, "kinetic_energy": "O 83%"}, {"frequency_cm-1": 468, "symmetry": "Bg", "relative_intensity": null, "raman_active": true, "kinetic_energy": "O 84%, B 15%"}, {"frequency_cm-1": 474, "symmetry": "Bg", "relative_intensity": null, "raman_active": true, "kinetic_energy": "O 81%, B 18%"}, {"frequency_cm-1": 476, "symmetry": "Ag", "relative_intensity": null, "raman_active": true, "kinetic_energy": "O 89%"}, {"frequency_cm-1": 484, "symmetry": "Bu (⊥ b)", "relative_intensity": 0, "raman_active": false, "kinetic_energy": "O 89%"}, {"frequency_cm-1": 493, "symmetry": "Au (∥ b)", "relative_intensity": 0, "raman_active": false, "kinetic_energy": "O 84%"}, {"frequency_cm-1": 506, "symmetry": "Ag", "relative_intensity": null, "raman_active": true, "kinetic_energy": "O 97%"}, {"frequency_cm-1": 508, "symmetry": "Bu (⊥ b)", "relative_intensity": 5, "raman_active": false, "kinetic_energy": "O 85%"}, {"frequency_cm-1": 508, "symmetry": "Bg", "relative_intensity": null, "raman_active": true, "kinetic_energy": "O 95%"}, {"frequency_cm-1": 537, "symmetry": "Au (∥ b)", "relative_intensity": 0, "raman_active": false, "kinetic_energy": "O 85%"}, {"frequency_cm-1": 576, "symmetry": "Ag", "relative_intensity": null, "raman_active": true, "kinetic_energy": "O 87%"}, {"frequency_cm-1": 581, "symmetry": "Bg", "relative_intensity": null, "raman_active": true, "kinetic_energy": "O 65%, B 35%"}, {"frequency_cm-1": 585, "symmetry": "Bu (⊥ b)", "relative_intensity": 0, "raman_active": false, "kinetic_energy": "O 81%, B 16%"}, {"frequency_cm-1": 592, "symmetry": "Au (∥ b)", "relative_intensity": 7, "raman_active": false, "kinetic_energy": "O 87%"}, {"frequency_cm-1": 605, "symmetry": "Bu (⊥ b)", "relative_intensity": 6, "raman_active": false, "kinetic_energy": "O 85%"}, {"frequency_cm-1": 614, "symmetry": "Bg", "relative_intensity": null, "raman_active": true, "kinetic_energy": "O 95%"}, {"frequency_cm-1": 626, "symmetry": "Bu (⊥ b)", "relative_intensity": 0, "raman_active": false, "kinetic_energy": "O 82%, B 17%"}, {"frequency_cm-1": 632, "symmetry": "Ag", "relative_intensity": null, "raman_active": true, "kinetic_energy": "O 89%"}, {"frequency_cm-1": 647, "symmetry": "Bu (⊥ b)", "relative_intensity": 9, "raman_active": false, "kinetic_energy": "O 88%"}, {"frequency_cm-1": 650, "symmetry": "Au (∥ b)", "relative_intensity": 0, "raman_active": false, "kinetic_energy": "O 95%"}, {"frequency_cm-1": 654, "symmetry": "Ag", "relative_intensity": null, "raman_active": true, "kinetic_energy": "O 74%, B 26%"}, {"frequency_cm-1": 672, "symmetry": "Au (∥ b)", "relative_intensity": 1, "raman_active": false, "kinetic_energy": "O 77%, B 23%"}, {"frequency_cm-1": 675, "symmetry": "Bu (⊥ b)", "relative_intensity": 1, "raman_active": false, "kinetic_energy": "O 75%, B 24%"}, {"frequency_cm-1": 683, "symmetry": "Bg", "relative_intensity": null, "raman_active": true, "kinetic_energy": "O 79%, B 21%"}, {"frequency_cm-1": 703, "symmetry": "Ag", "relative_intensity": null, "raman_active": true, "kinetic_energy": "O 53%, B 47%", "motion": "stretches B–O"}, {"frequency_cm-1": 722, "symmetry": "Ag", "relative_intensity": null, "raman_active": true, "kinetic_energy": "O 80%, B 19%", "motion": "stretches B–O"}, {"frequency_cm-1": 723, "symmetry": "Au (∥ b)", "relative_intensity": 33, "raman_active": false, "kinetic_energy": "B 50%, O 49%", "motion": "stretches B–O"}, {"frequency_cm-1": 726, "symmetry": "Bg", "relative_intensity": null, "raman_active": true, "kinetic_energy": "O 69%, B 30%"}, {"frequency_cm-1": 731, "symmetry": "Au (∥ b)", "relative_intensity": 35, "raman_active": false, "kinetic_energy": "O 66%, B 33%", "motion": "stretches B–O"}, {"frequency_cm-1": 746, "symmetry": "Bg", "relative_intensity": null, "raman_active": true, "kinetic_energy": "O 66%, B 34%", "motion": "stretches B–O"}, {"frequency_cm-1": 768, "symmetry": "Bu (⊥ b)", "relative_intensity": 8, "raman_active": false, "kinetic_energy": "O 56%, B 44%", "motion": "stretches B–O"}, {"frequency_cm-1": 777, "symmetry": "Bg", "relative_intensity": null, "raman_active": true, "kinetic_energy": "O 94%"}, {"frequency_cm-1": 781, "symmetry": "Au (∥ b)", "relative_intensity": 1, "raman_active": false, "kinetic_energy": "O 90%"}, {"frequency_cm-1": 788, "symmetry": "Ag", "relative_intensity": null, "raman_active": true, "kinetic_energy": "O 78%, B 22%"}, {"frequency_cm-1": 809, "symmetry": "Bu (⊥ b)", "relative_intensity": 5, "raman_active": false, "kinetic_energy": "O 61%, B 38%", "motion": "stretches B–O"}, {"frequency_cm-1": 813, "symmetry": "Bg", "relative_intensity": null, "raman_active": true, "kinetic_energy": "O 71%, B 29%"}, {"frequency_cm-1": 823, "symmetry": "Ag", "relative_intensity": null, "raman_active": true, "kinetic_energy": "B 59%, O 41%", "motion": "stretches B–O"}, {"frequency_cm-1": 823, "symmetry": "Au (∥ b)", "relative_intensity": 4, "raman_active": false, "kinetic_energy": "O 74%, B 26%"}, {"frequency_cm-1": 827, "symmetry": "Bu (⊥ b)", "relative_intensity": 84, "raman_active": false, "kinetic_energy": "B 53%, O 47%", "motion": "stretches B–O"}, {"frequency_cm-1": 875, "symmetry": "Bu (⊥ b)", "relative_intensity": 4, "raman_active": false, "kinetic_energy": "O 80%, B 19%", "motion": "stretches B–O"}, {"frequency_cm-1": 875, "symmetry": "Au (∥ b)", "relative_intensity": 3, "raman_active": false, "kinetic_energy": "B 74%, O 26%", "motion": "stretches B–O"}, {"frequency_cm-1": 903, "symmetry": "Ag", "relative_intensity": null, "raman_active": true, "kinetic_energy": "B 70%, O 30%", "motion": "stretches B–O"}, {"frequency_cm-1": 939, "symmetry": "Bg", "relative_intensity": null, "raman_active": true, "kinetic_energy": "B 75%, O 25%", "motion": "stretches B–O"}, {"frequency_cm-1": 951, "symmetry": "Ag", "relative_intensity": null, "raman_active": true, "kinetic_energy": "O 96%", "motion": "stretches B–O"}, {"frequency_cm-1": 962, "symmetry": "Au (∥ b)", "relative_intensity": 18, "raman_active": false, "kinetic_energy": "B 63%, O 37%", "motion": "stretches B–O"}, {"frequency_cm-1": 964, "symmetry": "Bu (⊥ b)", "relative_intensity": 6, "raman_active": false, "kinetic_energy": "O 50%, B 50%", "motion": "stretches B–O"}, {"frequency_cm-1": 994, "symmetry": "Bu (⊥ b)", "relative_intensity": 1, "raman_active": false, "kinetic_energy": "B 89%", "motion": "stretches B–O"}, {"frequency_cm-1": 995, "symmetry": "Ag", "relative_intensity": null, "raman_active": true, "kinetic_energy": "B 89%", "motion": "stretches B–O"}, {"frequency_cm-1": 1013, "symmetry": "Bg", "relative_intensity": null, "raman_active": true, "kinetic_energy": "B 62%, O 38%", "motion": "stretches B–O"}, {"frequency_cm-1": 1015, "symmetry": "Au (∥ b)", "relative_intensity": 4, "raman_active": false, "kinetic_energy": "B 71%, O 29%", "motion": "stretches B–O"}, {"frequency_cm-1": 1028, "symmetry": "Bu (⊥ b)", "relative_intensity": 16, "raman_active": false, "kinetic_energy": "B 64%, O 36%", "motion": "stretches B–O"}, {"frequency_cm-1": 1034, "symmetry": "Bg", "relative_intensity": null, "raman_active": true, "kinetic_energy": "B 64%, O 36%", "motion": "stretches B–O"}, {"frequency_cm-1": 1044, "symmetry": "Ag", "relative_intensity": null, "raman_active": true, "kinetic_energy": "B 74%, O 26%", "motion": "stretches B–O"}, {"frequency_cm-1": 1050, "symmetry": "Bg", "relative_intensity": null, "raman_active": true, "kinetic_energy": "B 71%, O 29%", "motion": "stretches B–O"}, {"frequency_cm-1": 1067, "symmetry": "Au (∥ b)", "relative_intensity": 0, "raman_active": false, "kinetic_energy": "B 70%, O 30%", "motion": "stretches B–O"}, {"frequency_cm-1": 1088, "symmetry": "Au (∥ b)", "relative_intensity": 4, "raman_active": false, "kinetic_energy": "B 63%, O 37%", "motion": "stretches B–O"}, {"frequency_cm-1": 1104, "symmetry": "Ag", "relative_intensity": null, "raman_active": true, "kinetic_energy": "B 71%, O 29%", "motion": "stretches B–O"}, {"frequency_cm-1": 1114, "symmetry": "Bg", "relative_intensity": null, "raman_active": true, "kinetic_energy": "B 65%, O 35%", "motion": "stretches B–O"}, {"frequency_cm-1": 1124, "symmetry": "Bu (⊥ b)", "relative_intensity": 100, "raman_active": false, "kinetic_energy": "B 77%, O 22%", "motion": "stretches B–O"}]}, "ground_state": {"method": "r²SCAN", "program": "our DFT code", "energy_above_hull_meV_per_atom": 1, "magnetic_order_without_4f_moments": "ferromagnetic", "kind_of_order_is_decided_in_this_method": false}, "notes_on_the_results": {"notes": ["The second strongest line, at 827 cm⁻¹, is 84% as strong as the strongest, so a small error could make them change places.", "The Born charges, as means over directions and each element's atoms, are 3.77 for Tm, 1.90 for Cu, 2.56 for B and −1.97 for O. A line's dipole needn't follow from the mean Born charges, since their principal values run from 1.56 to 2.23 for Cu and from −2.82 to −1.27 for O.", "The remaining notes are on the crystal's structure and ground state.", "The magnetic order is undecided, since the lowest states are too close to rank with confidence.", "The gap depends on the order: in r²SCAN and on the same k-points, another state, with opposed spins and no net moment, has a gap that is 0.06 eV wider.", "Without a U, the gap in r²SCAN of a compound with moments on an open d shell can be several times too narrow."]}, "run_times": {"this_property": ["Our DFT code, r²SCAN finite-difference Γ-point phonons with their ground state (34 atoms, 90 k-points, spin-polarised): 62 min on 16 vCPUs (Intel Xeon).", "Our DFT code, r²SCAN single point with Berry-phase polarisation, 52 runs (34 atoms, 192 k-points, spin-polarised): 33 s to 3.7 min each on 16 vCPUs, summing to 1.8 h.", "Our DFT code, HSE06 single point (34 atoms, 36 k-points, spin-polarised): 11 min on 16 vCPUs (Intel Xeon).", "Our DFT code, HSE06 DFPT permittivity and Born charges with their ground state (34 atoms, 36 k-points, spin-polarised): 32 min on 32 vCPUs (Intel Xeon).", "Together these used 65 vCPU-hours."]}}